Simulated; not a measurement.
{"what": "The least recoil energy that knocks H off a surface, as in sputtering and in the ion step of plasma atomic layer etching", "surface": "bare Si(100), with buckled dimers (p(2×2)), then modified (added HF: 4 in the cell, or 3.4 per nm²)", "kick": "It's given to the H atom, along the outward normal.", "series": "Other records change the material, its ending, the modifier, its coverage, the kicked atoms or the angle.", "method": "Born–Oppenheimer molecular dynamics in plane-wave PAW DFT, with r²SCAN in VASP, a cutoff of 400 eV and no dipole correction. It has a shifted 2×2 mesh, Gaussian smearing of 0.08 eV, whose free energy it follows, and the PAW files F, H and Si.", "search": "The kicked atoms are given one common velocity, and the rest start still, at 0 K. Velocity Verlet moves them on VASP's forces, with no thermostat and a time step that keeps each move under about 0.1 Å. As bonds stretch, the electrons are solved again from spin-polarised starts, and a lower state is taken. A trial near the threshold then goes back to about where that state became the lower. The energy that it still gains is added to the outward motion of the kicked atoms and their ligands. A trial ends once the leading atom has turned back, or has come clear, with whatever it carries, by 2.5 Å more than the covalent radii's sum and at least 4 Å, or by 0.8 Å less once it's over the whole slab and pulled by under 0.2 eV/Å. One that does neither in 1.6 ps or 700 steps, or that nears the slab's next image, counts as not leaving. One that is clear counts as leaving if it has energy to spare. That is its kinetic energy along the normal, less the binding that remains and the numerical drift of the total energy, of which a hot molecule, or one with atoms that weren't kicked, is charged only its rise's share. The binding comes from the slab and the fragment calculated apart, each neutral and as it stands. Kicks are tried until one that takes it off and one that doesn't lie within 6%. That assumes that a stronger kick never does less, which can fail where the atom runs into others or can take them with it. Where that seemed likely, a weaker kick was tried too.", "limits": "This is one site and one direction, and counts only the first flight. What leaves is taken to be neutral, and the electrons stay in their lowest state that was found. Their total spin is free to change, which a real flight may be too quick for, and would then cost more. There are no vibrations, which would spread the threshold, and no spin–orbit coupling, which would lower it for a heavy open-shell atom. It isn't the ion energy at which sputtering begins, since an ion passes on only part of its energy, and that has to be turned outwards.", "check_against_measurements": "Three thresholds in r²SCAN were checked against electron-beam damage. A threshold's largest part is the energy to free an atom, which was checked by 24 elements' cohesive energies, without zero-point or spin–orbit terms. In r²SCAN those are a mean of 0.36 eV (6%) off, and the differences between elements 0.51 eV (25%), of which 94% have the right sign. The three thresholds meet the marks that were set beforehand, but those differences miss theirs, of 20%, so a comparison between elemental solids is rough. Its bonds to other elements weren't checked.", "slab": "F₄H₂₀Si₅₆, over 118 Å². The slab was cut from the bulk crystal, with 7 atomic layers and an H-capped back. The lowest 2 layers and their H are held. Of the surface before its modification: The p(2×2) buckling stands in for the real face's closely related c(4×2). The modified layer is the lowest, in r²SCAN+rVV10 in our DFT code, of those that learned potentials proposed after 9,002 trial structures. A plasma leaves a layer that is less ordered, and often thicker. Its lattice is r²SCAN+rVV10's, from our DFT code. Its free atoms were relaxed in r²SCAN in VASP, to a largest force of 0.02 eV/Å.", "threshold_in_r²SCAN": {"eV": 3.6, "between_eV": [3.505, 3.698], "found": "as the middle of those two kicks, to within 2.7%", "the_H_leaves_just_above_it_as": "H", "ratio_to_the_frozen_removal_energy": 1.03}, "the_kicked_atoms": {"about": "In r²SCAN, before the kick. Bonds are judged by distance, up to 1.25 times the covalent radii's sum, but none is counted between a compound's cations, and only one for an H on a non-metal. Bader's charges scatter by about 0.1 e between like atoms, and divide a bond between the host's own atoms unreliably.", "kicked_mass_Da": 1.0, "depth_of_the_H_under_the_highest_atom_Å": 0.08, "bonds_to_the_rest_Å": {"H–Si": [1.49]}, "Bader_charges_e": {"the_kicked_H": -0.59, "mean_of_the_atoms_that_hold_it": {"Si": 0.61}}, "the_slab's_gap_on_these_k_points_eV": 1.56}, "frozen_removal_energy": {"about": "The energy to take the kicked atoms far away with every atom frozen, theirs and the slab's, as single points on the r²SCAN structure. The slab and the free atoms are each neutral, and each the lowest that a few starting spins led to. The other methods start from r²SCAN's electronic states, and only rVV10 has long-range dispersion. Nothing relaxes, so it's more than a desorption energy.", "eV": {"r²SCAN": 3.49, "r²SCAN+rVV10": 3.51, "PBEsol": 3.5, "RPBE": 3.34, "HSE06": 3.48}, "the_methods": "agree that it costs energy", "spread_eV": 0.17, "spread_%_of_r²SCAN's": 4.8, "moments_in_r²SCAN_μB": {"free H": 1, "the slab that is left": 1.0}}, "trials_in_r²SCAN": [{"kick_eV": 3.505, "outcome": "the H turned back", "after_fs": 39, "steps_calculated": 38, "highest_rise_Å": 2.14, "gained_by_changes_of_spin_state_eV": 0.01, "drift_of_the_total_energy_%_of_the_kick": 0.0}, {"kick_eV": 3.698, "outcome": "H leaves", "after_fs": 19, "steps_calculated": 27, "highest_rise_Å": 2.28, "kinetic_energy_along_the_normal_eV": 0.18, "binding_that_remains_eV": 0.08, "spare_eV": 0.09, "gained_by_changes_of_spin_state_eV": 0.01, "drift_of_the_total_energy_%_of_the_kick": 0.0}, {"kick_eV": 5.192, "outcome": "H leaves", "after_fs": 10, "steps_calculated": 25, "highest_rise_Å": 2.22, "kinetic_energy_along_the_normal_eV": 1.73, "binding_that_remains_eV": 0.09, "spare_eV": 1.64, "gained_by_changes_of_spin_state_eV": 0.02, "drift_of_the_total_energy_%_of_the_kick": 0.1}], "the_slowest_flight_that_left": {"about": "In r²SCAN, after the kick of 3.698 eV. The rise, the kinetic energy and the pull are along the normal, for the centre of mass of the kicked atoms with any ligands that hung on them, less any that have broken away. Their moment is that within the PAW spheres, which hold only part of it.", "columns": ["fs", "rise_Å", "kinetic_energy_eV", "the_cell's_potential_energy_eV", "pull_back_eV_per_Å", "moment_μB"], "rows": [[2.14, 0.53, 2.58, 1.11, 2.96, 0.0], [4.97, 1.05, 1.14, 2.52, 2.45, 0.0], [9.25, 1.56, 0.49, 3.13, 0.78, 0.33], [15.4, 2.05, 0.23, 3.38, 0.31, 0.36]], "hardest_pull_eV_per_Å": 2.96, "at_a_rise_of_Å": 0.62, "as_H_comes_clear": {"angle_from_the_normal_deg": 28, "kinetic_energy_of_its_sideways_motion_eV": 0.05, "kinetic_energy_of_the_slab_eV": 0.03, "largest_move_of_an_atom_of_the_slab_Å": 0.07}}, "least_energy_of_a_particle_that_could_give_the_kick": {"about": "By the kinematics of one elastic head-on collision, from the r²SCAN threshold. They hold only for one direct hit from behind the atom, as by an electron that has crossed a thin foil, and aren't thresholds for a plasma's ions.", "an_ion_eV": {"He": 5.6, "Ne": 19.9, "Ar": 37.5, "Kr": 76.7, "Xe": 119.0}, "an_electron_keV": 1.65}, "tests_of_the_method": {"The frozen removal energy in r²SCAN on a Γ-centred 3×3 mesh": {"eV": 3.49, "difference_eV": 0.0, "difference_%": 0.0}}, "structure": {"about": "In Å, with atoms counted from 0.", "cell": [[10.872, 0.0, 0.0], [0.0, 10.872, 0.0], [0.0, 0.0, 24.4]], "symbols": ["Si", "Si", "Si", "Si", "Si", "Si", "Si", "Si", "Si", "Si", "Si", "Si", "Si", "Si", "Si", "Si", "H", "H", "H", "H", "H", "H", "H", "H", "H", "H", "H", "H", "H", "H", "H", "H", "Si", "Si", "Si", "Si", "Si", "Si", "Si", "Si", "Si", "Si", "Si", "Si", "Si", "Si", "Si", "Si", "Si", "Si", "Si", "Si", "Si", "Si", "Si", "Si", "Si", "Si", "Si", "Si", "Si", "Si", "Si", "Si", "Si", "Si", "Si", "Si", "Si", "Si", "Si", "Si", "F", "F", "H", "H", "F", "F", "H", "H"], "positions": [[5.436, 5.436, 2.928], [8.154, 8.154, 2.928], [5.436, 0.0, 2.928], [8.154, 2.718, 2.928], [0.0, 5.436, 2.928], [2.718, 8.154, 2.928], [0.0, 0.0, 2.928], [2.718, 2.718, 2.928], [9.513, 6.795, 4.287], [1.359, 9.513, 4.287], [9.513, 1.359, 4.287], [1.359, 4.077, 4.287], [4.077, 6.795, 4.287], [6.795, 9.513, 4.287], [4.077, 1.359, 4.287], [6.795, 4.077, 4.287], [4.622, 4.638, 2.007], [6.25, 6.233, 2.007], [7.356, 7.339, 2.007], [8.951, 8.968, 2.007], [4.644, 10.056, 2.0], [6.227, 0.815, 2.0], [7.338, 1.927, 2.0], [8.969, 3.509, 2.0], [0.791, 6.251, 2.0], [10.08, 4.62, 2.0], [3.533, 8.945, 2.0], [1.903, 7.362, 2.0], [0.814, 0.798, 2.007], [10.057, 10.074, 2.007], [1.92, 1.904, 2.007], [3.515, 3.532, 2.007], [8.176, 5.413, 5.644], [0.021, 8.133, 5.644], [8.131, 0.023, 5.644], [10.851, 2.739, 5.644], [2.695, 5.458, 5.644], [5.415, 8.175, 5.644], [2.74, 10.849, 5.644], [5.456, 2.697, 5.644], [1.357, 6.797, 7.079], [4.079, 9.511, 7.079], [1.361, 1.357, 6.922], [4.075, 4.079, 6.923], [6.797, 6.793, 6.922], [9.511, 9.515, 6.923], [6.793, 1.361, 7.079], [9.515, 4.075, 7.079], [0.0, 5.436, 8.476], [2.718, 8.154, 8.476], [0.0, 0.001, 8.243], [2.718, 2.718, 8.242], [5.436, 5.437, 8.243], [8.154, 8.154, 8.242], [5.436, 10.872, 8.476], [8.154, 2.718, 8.476], [4.14, 6.721, 9.728], [6.868, 9.449, 9.726], [4.003, 1.423, 9.727], [6.731, 4.151, 9.727], [9.439, 6.859, 9.727], [1.296, 9.587, 9.727], [9.576, 1.286, 9.728], [1.432, 4.014, 9.726], [3.216, 4.938, 10.954], [5.95, 7.64, 10.92], [2.219, 0.499, 10.954], [4.922, 3.233, 10.919], [7.655, 5.935, 10.954], [10.358, 8.668, 10.919], [8.652, 10.373, 10.954], [0.514, 2.204, 10.92], [5.334, 2.82, 12.429], [0.103, 2.617, 12.43], [2.582, 0.136, 12.351], [2.854, 5.299, 12.351], [5.539, 8.053, 12.43], [10.77, 8.256, 12.429], [8.29, 10.735, 12.351], [8.017, 5.572, 12.351]], "held_atoms": [0, 1, 2, 3, 4, 5, 6, 7, 8, 9, 10, 11, 12, 13, 14, 15, 16, 17, 18, 19, 20, 21, 22, 23, 24, 25, 26, 27, 28, 29, 30, 31], "kicked_atoms": [74], "direction_of_the_kick": [0, 0, 1], "moves_of_over_0.2_Å_by_the_end_of_the_trial_at_3.698_eV": {"H 74": [-0.35, 0.35, 2.28]}}, "run_times": ["r²SCAN relaxation in VASP (80 atoms): 348 s on 32 vCPUs (AMD EPYC).", "single point in VASP (r²SCAN), 6 runs (79 to 80 atoms): 118 to 514 s each on 32 vCPUs (AMD EPYC, Intel Xeon).", "single points of a free atom or molecule in VASP, in several spin states (r²SCAN) (1 atoms): 19 s on 16 vCPUs (Intel Xeon).", "a leg of a r²SCAN trajectory in VASP, 3 runs (80 atoms): 1,654 to 3,637 s each on 32 vCPUs (AMD EPYC, Intel Xeon).", "single points in VASP (r²SCAN, r²SCAN+rVV10, PBEsol, RPBE), 2 runs (79 to 80 atoms): 147 to 164 s each on 32 vCPUs (AMD EPYC).", "single points of a free atom or molecule in VASP, in several spin states (r²SCAN, r²SCAN+rVV10, PBEsol, RPBE) (1 atoms): 44 s on 16 vCPUs (Intel Xeon).", "r²SCAN single point in VASP, with Bader's charges by critic2 (80 atoms): 137 s on 32 vCPUs (AMD EPYC).", "single points in VASP (r²SCAN, HSE06), 2 runs (79 to 80 atoms): 699 to 1,135 s each on 32 vCPUs (AMD EPYC, Intel Xeon).", "single points of a free atom or molecule in VASP, in several spin states (r²SCAN, HSE06) (1 atoms): 64 s on 16 vCPUs (AMD EPYC)."]}